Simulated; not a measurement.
{"title": "Selective deposition: binding and first reactions of MoF₆ [molybdenum hexafluoride] on bare Ta(110)", "notation": "A star marks what is bound to the surface.", "series": [{"series": "Selective deposition: MoF₆ [molybdenum hexafluoride] on each surface", "what_changes": "the surface"}, {"series": "Selective deposition: each precursor on bare Ta(110)", "what_changes": "the precursor"}], "method": {"slab": "The slab was cut from the bulk crystal, with 4 atomic layers. The lowest 2 are held at the bulk's places. For this record DFT relaxed all but the 32 held atoms of the slab's 64 (Ta₆₄), in a periodic cell of 11.41 by 11.41 Å at 109° (1.23 nm²) that is 25 Å high.", "dft": "Plane-wave PAW DFT, with a cutoff of 570 eV (around which the plane waves fade out), a 3×3 mesh of k-points shifted from Γ by 0.5 and 0.5 of a step, Gaussian smearing of 0.2 eV and a dipole correction. Each gas is one molecule in a box, at the same cutoff. Structures were converged on r²SCAN+rVV10's own forces, to 0.03 eV/Å unless a doubt says otherwise, by our optimiser, in which a learned potential only chooses the next point. Each energy is then a single point with a search for lower electronic states, magnetic ones included. The values in optB88-vdW, rev-vdW-DF2 and RPBE are such single points on r²SCAN+rVV10's structures, and not those methods' own minima or saddles. RPBE has no dispersion term, so can put a state that dispersion binds, as it does a large adsorbed molecule, far too high.", "search_for_poses": "Poses of the whole molecule were proposed by the learned potential PET-MAD-S 1.6.0 and another learned potential, from 240 starts and by brief heating. DFT relaxed 9 of the lowest. The bound state is the lowest that stayed whole, of those and of the reactions' own starts, and a lower one may exist.", "search_for_reactions": "The sorts of reaction were chosen by rule, from the molecule's groups and the face's sites. Each was searched with the potential PET-MAD (PET-MAD-S 1.6, learned from r²SCAN without spin), with D3(BJ) added, from many docked starts at a few sites of each kind and from the lowest poses, by climbing from half-made bonds and by driving them. DFT followed the likeliest paths of the likeliest sorts, going by their tops and by how firmly their products are held. A product is its own path's, and a lower one may lie at another site. No barrier was searched for between the gas, the bound state and a path's own start. A lower path, or another reaction altogether, may exist.", "warnings": "The optimiser's points go through the program's interface for dynamics, which can warn of a trajectory's energy whenever the search jumps to an unrelated structure. A real change of electronic state at a given structure shows against its single point, and is then listed as a doubt.", "states": "All of these are r²SCAN+rVV10's, unless a key names another method. An atom's number is its place in the cell, and a bonded neighbour is any atom within about 1.3 times the sum of the covalent radii, which at a saddle can be a mere contact. Energies count from the surface before the step, with any arriving gas far away. An imaginary wavenumber is from DFT's curvature along a direction that the optimiser's model gave, so its size is a lower limit. Atoms' moments are Hirshfeld's. Where a molecule has no bound empty level, its LUMO is a state of its box. A d band's centre is taken from 10 eV below the Fermi level to 5 eV above. The dipole is the whole cell's, and is positive where its positive end is on top. Positions are those of the molecule and the atoms that hold it, with the vacuum along +z."}, "known_errors": ["This method's transition states missed our check against measurements: r²SCAN+rVV10 put 18 of 19, mostly of small molecules on silicon and metals, lower against the gas than experiments do, and was off by 0.38 eV on average (76% of their mean size, or 3.7 decades in a rate at 250 °C), and rev-vdW-DF2 by 0.30 eV (59%). A second check judged r²SCAN+rVV10's mean errors by pass marks that we fixed beforehand. Its measurements are mostly of small molecules, and its desorptions mostly of weakly bound ones, near 200 K. The 55 free-energy barriers to desorption from metals were 22% off, mostly too high, which passes, but is no better than guessing one value for all (rev-vdW-DF2 was 30% off, mostly too low, and misses). Without Au and Ag r²SCAN+rVV10's error is 32%, which would miss. The 31 on bare oxides and graphite were 18% off, which passes (rev-vdW-DF2 was 29% off, and misses). The 20 prefactors of desorption were 1.5 decades off, mostly too high, which only just passes, but is no better than guessing one value for all. The 16 free-energy barriers to a first reaction on metals were 26% off, mostly too low, which misses (rev-vdW-DF2 was 26% off, mostly too low, and misses). The 14 free-energy barriers to a layer's decomposition on metals were 51% off, mostly too high, which misses, and is no better than guessing one value for all (rev-vdW-DF2 was 50% off, and misses). The worst was four times too high, in a perfect layer that left its fragments no free site, and 3 more layers gave no value. The 10 chances that a precursor reacts at a collision were 4.2 decades off, too high in 8, which misses, and is no better than guessing one value for all (rev-vdW-DF2 was 4.0 decades off, too high in 8, and misses). About half of those references are our estimates from the dose that saturates a face, whereas the calculation is for its best site. The 12 chances that H₂ or CH₄ reacts at a collision with a metal were 1.6 decades off, too high in 12, which passes (rev-vdW-DF2 was 1.0 decades off, too high in 10, and passes). The 43 full layers' densities were 27% off, which misses. On metals the outcome was right for 42 of 43 molecules that react on heating, and 18 of 27 that leave whole, which misses. Another 5 of its slowest cases hadn't ended. No rate was checked for a precursor of Mo, Ru or Hf, on a native oxide, or for any precursor on a layer.", "In r²SCAN+rVV10, 39 bound states moved by 0.02 eV on average (1% of the binding), and by 0.2 eV at most. The tops of 34 fastest reactions moved by 0.11 eV (11% of the barrier): four were lower by 0.1 to 0.5 eV, and three were higher, the worst by 0.8 and 1.2 eV. Once a slower reaction's top fell by 0.5 eV, which made it the fastest. Both searches share their potentials and their rules for sites, so they can miss the same path.", "Outside the rates, energies are electronic ones, extrapolated to no smearing, with no zero-point, thermal or entropy terms and no spin–orbit coupling. They hold for this slab and coverage, and the slab's size wasn't varied for this case.", "The face is one ideal slab, without steps, defects or impurities other than any that its description names, and it carries one such molecule in each cell.", "These are calculated steps on ideal slabs, and no forecast of whether or where a film grows, even where the methods agree. A rule that we built on such steps called 22 of 50 published cases of selective deposition rightly (44%), where always saying “no selectivity” gets 25."], "doubts": ["Some of these results are doubtful; see the notes after them."], "binding": {"value": {"quantity": "adsorption energy, which is negative where it binds. With its sign turned it's the barrier to desorption, if none lies in the way of adsorption", "eV": {"r²SCAN+rVV10": -4.28, "optB88-vdW": -3.41, "rev-vdW-DF2": -3.14, "RPBE": -2.21}, "agreement": "The slab's 3 methods with dispersion agree on the sign, and span 1.14 eV, or 27% of r²SCAN+rVV10's value. RPBE, without dispersion, has the same sign as r²SCAN+rVV10."}, "relaxed_poses_above_the_lowest_in_r²SCAN+rVV10_eV": "0.00 (it reacted), 0.12 (it reacted), 0.19 (it reacted), 0.44 (it reacted), 0.49 (it reacted), 0.77 (it reacted), 1.07 (it reacted), 5.00, 5.13. These are the relaxations' own energies, before any search for a lower magnetic state.", "held_by": "5 bonds between its F and the face's Ta", "shortest_distances_Å": {"its F to the face's Ta": 2.06}, "its_most_stretched_bond": "Mo–F, by 21%", "states": {"the surface alone": {"bonded_neighbours_Å": {"Ta49": "10 Ta at 2.78 to 3.29", "Ta50": "10 Ta at 2.78 to 3.30"}, "bader_charges_e": {"Ta49": -0.13, "Ta50": -0.13}, "work_function_eV": 4.98, "d_band_centres_from_the_fermi_level_eV": {"Ta49": 0.65, "Ta50": 0.65}, "dipole_e_Å": 0.04}, "the free molecule": {"bonded_neighbours_Å": {"Mo65": "F70 1.83, F71 1.83, F67 1.83, F69 1.83, F68 1.83, F66 1.83", "F68": "Mo65 1.83", "F70": "Mo65 1.83"}, "bader_charges_e": {"Mo65": 3.25, "F68": -0.54, "F70": -0.54}, "homo_lumo_gap_eV": {"r²SCAN+rVV10": 4.87}}, "the bound molecule": {"bonded_neighbours_Å": {"Ta49": "F68 2.18, 10 Ta at 2.78 to 3.38", "Ta50": "F70 2.06, 10 Ta at 2.77 to 3.64", "Mo65": "F69 1.85, F71 1.86, F67 1.86, F70 2.04, F68 2.21, F66 2.21", "F68": "Ta49 2.18, Ta61 2.27, Mo65 2.21", "F70": "Mo65 2.04, Ta50 2.06"}, "bader_charges_e": {"Ta49": 0.21, "Ta50": 0.26, "Mo65": 2.47, "F68": -0.8, "F70": -0.74, "sum over the atoms from the gas": -1.69}, "moments_muB": {"cell": 1.94, "Ta49": -0.01, "Ta50": 0.02, "Mo65": 1.64, "F68": 0.02, "F70": 0.03}, "work_function_eV": 5.56, "dipole_e_Å": -0.35}}, "vibrations": {"method": "r²SCAN+rVV10, harmonic, with imaginary wavenumbers written as negative", "moving_atoms": "F6Mo", "zero_point_energy_less_the_reactants_eV": -0.04, "wavenumbers_per_cm": [701, 657, 624, 460, 387, 357, 293, 254, 250, 231, 223, 206, 175, 166, 139, 113, 96, 89, 69, 48, 41]}, "positions_Å": "Ta49 3.88 5.35 12.92; Ta50 2.96 8.22 13.06; Ta61 0.86 5.25 12.95; Ta62 -0.05 8.13 12.92; Mo65 1.69 6.42 16.26; F66 0.31 6.75 14.57; F67 3.16 6.19 17.38; F68 2.46 5.22 14.56; F69 0.63 4.92 16.45; F70 2.63 7.76 15.04; F71 0.99 7.72 17.39"}, "reactions": [{"sort": "a reaction in which its Mo–F bond parts", "equation": "MoF₆ → MoF₄* + F* + F*", "reacting_bonds": {"where_the_path's_search_began": "as in a pose that reacted while it was relaxed", "bonds_to_break": ["Mo65–F70"], "pairs_that_the_search_drew_together": ["F70–Ta62", "Mo65–Ta51"], "bonds_free_to_break_or_stay": ["Mo65–F67"]}, "outcome": "No barrier was found along this path. DFT followed it downhill to the reacted state. It starts 0.01 eV below the reactants apart, with the gas's nearest atom 3.9 Å from one of the surface's. The product has a lower form, which a learned potential found and DFT relaxed, and the way to it wasn't calculated. The reaction energy is that form's.", "doubts": ["Some of these results are doubtful; see the notes after them."], "values": [{"quantity": "reaction energy with all the products on the surface, from the reactants apart", "eV": {"r²SCAN+rVV10": -8.38, "optB88-vdW": -7.26, "rev-vdW-DF2": -7.1, "RPBE": -5.6}, "agreement": "The slab's 3 methods with dispersion agree on the sign, and span 1.28 eV, or 15% of r²SCAN+rVV10's value. RPBE, without dispersion, has the same sign as r²SCAN+rVV10."}], "notes": ["In optB88-vdW the atoms' moments differ much from r²SCAN+rVV10's in the path's end.", "In rev-vdW-DF2 the atoms' moments differ much from r²SCAN+rVV10's in the path's end.", "In RPBE the atoms' moments differ much from r²SCAN+rVV10's in the path's end."], "states": [{"state": "the path's start", "is": "no minimum, but the point from which DFT's free relaxation began, as the potential's search placed it", "energy_eV": -0.01, "lengths_Å": {"Mo65–F70": 1.85, "F70–Ta62": 4.73, "Mo65–Ta51": 4.8, "Mo65–F67": 1.85}}, {"state": "the path's end", "is": "a minimum", "energy_eV": -7.37, "lengths_Å": {"Mo65–F70": 4.93, "F70–Ta62": 3.36, "Mo65–Ta51": 2.62, "Mo65–F67": 2.19}, "bonded_neighbours_Å": {"Ta51": "F67 2.28, F69 2.36, Mo65 2.62, 10 Ta at 2.73 to 3.55", "Ta62": "10 Ta at 2.71 to 3.23", "Mo65": "F71 1.88, F68 2.03, F69 2.18, F67 2.19, Ta55 2.50, Ta51 2.62, Ta56 3.08", "F67": "Ta52 2.18, Ta51 2.28, Mo65 2.19", "F70": "Ta61 2.21, Ta50 2.23, Ta49 2.25"}, "bader_charges_e": {"Ta51": 0.34, "Ta62": -0.05, "Mo65": 1.08, "F67": -0.78, "F70": -0.79, "sum over the atoms from the gas": -3.42}, "moments_muB": {"cell": 0.6, "Ta51": -0.08, "Ta62": 0.02, "Mo65": 0.71, "F67": 0.01, "F70": 0.0}, "work_function_eV": 4.86, "dipole_e_Å": 0.11, "other_bonds_since_the_reactants": "Ta49–F70, Ta50–F69, Ta50–F70, Ta51–F67, Ta51–F69, Ta52–F67, Ta55–Mo65, Ta55–F66 and 5 more formed, and Mo65–F66 parted"}, {"state": "the settled product", "bonded_neighbours_Å": {"Ta51": "F69 2.14, Mo65 2.60, 10 Ta at 2.82 to 3.38", "Ta62": "10 Ta at 2.70 to 3.29", "Mo65": "F71 2.03, F69 2.04, F68 2.04, F67 2.06, Ta51 2.60, Ta56 2.61, Ta52 2.92, Ta55 2.92", "F67": "Mo65 2.06, Ta52 2.06", "F70": "Ta50 2.21, Ta61 2.24, Ta49 2.24"}, "bader_charges_e": {"Ta51": 0.4, "Ta62": -0.1, "Mo65": 1.0, "F67": -0.73, "F70": -0.8}, "moments_muB": {"cell": 0.27, "Ta51": -0.04, "Ta62": 0.01, "Mo65": 0.36, "F67": 0.02, "F70": 0.0}, "work_function_eV": 4.58, "dipole_e_Å": 0.29}], "positions_Å": {"the settled product": "Ta49 7.64 -5.40 12.90; Ta50 6.74 -2.69 12.93; Ta51 5.67 -0.05 12.97; Ta52 4.81 2.73 13.18; Ta55 8.52 -0.06 13.15; Ta56 7.63 2.71 12.96; Ta59 0.06 -0.07 12.90; Ta60 10.56 2.73 12.95; Ta61 4.72 -5.42 12.93; Ta62 3.73 -2.70 12.79; Mo65 6.66 1.32 14.94; F66 10.33 1.12 14.32; F67 5.00 2.51 15.22; F68 8.02 2.84 15.07; F69 5.38 -0.26 15.08; F70 6.19 -4.36 14.26; F71 8.22 0.04 15.23"}, "notes_on_the_results": {"doubts": ["By the path's end, Ta55–Mo65, Ta55–F66, Ta56–Mo65, Ta59–F66 and Ta60–F66 formed, and Mo65–F66 parted too. The energies include that.", "The single point of the path's end has a force of 0.29 eV/Å, where the run that made its structure had 0.01. That run had no spin, and the single point has moments."]}}, {"sort": "scission of its Mo–F bond", "equation": "MoF₆ → MoF₄* + F* + F*, in which further bonds part too", "outcome": "DFT joined no sound path from the reactants to the product. Nor did it find a saddle near the proposed top.", "doubts": ["Some of these results are doubtful; see the notes after them."], "values": [{"quantity": "barrier, from the bound molecule to the constrained top", "eV": {"r²SCAN+rVV10": 0.01, "optB88-vdW": 0.01, "rev-vdW-DF2": 0.01, "RPBE": 0.03}, "agreement": "The slab's 3 methods with dispersion span 0.00 eV."}, {"quantity": "energy of the constrained top, from the reactants apart", "eV": {"r²SCAN+rVV10": -4.27, "optB88-vdW": -3.39, "rev-vdW-DF2": -3.13, "RPBE": -2.18}, "agreement": "The slab's 3 methods with dispersion agree on the sign, and span 1.14 eV, or 27% of r²SCAN+rVV10's value. RPBE, without dispersion, has the same sign as r²SCAN+rVV10."}, {"quantity": "reaction energy with all the products on the surface, from the reactants apart", "eV": {"r²SCAN+rVV10": -8.3, "optB88-vdW": -7.17, "rev-vdW-DF2": -7.02, "RPBE": -5.44}, "agreement": "The slab's 3 methods with dispersion agree on the sign, and span 1.28 eV, or 15% of r²SCAN+rVV10's value. RPBE, without dispersion, has the same sign as r²SCAN+rVV10."}], "notes": ["In the potential, 6 of the 17 paths that were found reached the product with no saddle."], "states": [{"state": "the constrained top", "lengths_Å": {"Mo65–F68": 2.15, "Mo65–Ta61": 3.58, "F68–Ta49": 2.18}, "bonded_neighbours_Å": {"Ta49": "F68 2.18, 10 Ta at 2.78 to 3.38", "Ta61": "F66 2.27, F68 2.29, 10 Ta at 2.76 to 3.64", "Mo65": "F69 1.85, F67 1.86, F71 1.86, F70 2.04, F68 2.15, F66 2.21", "F68": "Mo65 2.15, Ta49 2.18, Ta61 2.29"}, "bader_charges_e": {"Ta49": 0.21, "Ta61": 0.32, "Mo65": 2.48, "F68": -0.8}, "moments_muB": {"cell": 1.92, "Ta49": -0.02, "Ta61": 0.01, "Mo65": 1.62, "F68": 0.03}, "work_function_eV": 5.59, "dipole_e_Å": -0.37}, {"state": "the path's end", "is": "a minimum", "energy_eV": -8.3, "lengths_Å": {"Mo65–F68": 3.75, "Mo65–Ta61": 2.63, "F68–Ta49": 2.36}, "bonded_neighbours_Å": {"Ta49": "F67 2.10, F68 2.36, 10 Ta at 2.87 to 3.44, Mo65 2.93", "Ta61": "F69 2.16, Mo65 2.63, 10 Ta at 2.82 to 3.36", "Mo65": "F67 2.03, F71 2.03, F69 2.03, F70 2.04, Ta50 2.57, Ta61 2.63, Ta49 2.93, Ta62 2.93", "F68": "Ta64 2.13, Ta52 2.19, Ta49 2.36"}, "bader_charges_e": {"Ta49": 0.58, "Ta61": 0.47, "Mo65": 1.03, "F68": -0.78, "sum over the atoms from the gas": -3.41}, "moments_muB": {"cell": 0.18, "Ta49": -0.04, "Ta61": -0.03, "Mo65": 0.26, "F68": 0.0}, "work_function_eV": 4.65, "dipole_e_Å": 0.25, "other_bonds_since_the_reactants": "Ta49–Mo65, Ta49–F67, Ta50–Mo65, Ta50–F70, Ta52–F68, Ta57–F66, Ta58–F66, Ta61–F69 and 4 more formed, and Mo65–F66 parted"}], "notes_on_the_results": {"doubts": ["Its top is no saddle, but a structure on the way that stands in for one, so it's rough.", "At the path's start Mo65–F68 parted already. No saddle was located for that, and one may lie higher.", "By the path's start, Ta61–F66 and Ta62–F66 formed, and Mo65–F66 parted too. The energies include that.", "By the path's end, Ta49–Mo65, Ta50–Mo65, Ta57–F66, Ta58–F66 and Ta62–Mo65 formed too. The energies include that.", "A lower electronic state turned up at the path's start, and was relaxed there. The path itself was followed in a higher one.", "Another proposed path, which might be lower, came to nothing in DFT. It reacted in another way first.", "The single point of the saddle, whose energy is the one used, lies 0.76 eV below the run that made its structure, so the two are probably in different electronic states."]}}], "rates": {"about": "Rates are by transition-state theory, from each named method's energies on r²SCAN+rVV10's structures, with a value for each temperature. The spread is the range of the methods' logarithms. rev-vdW-DF2 and optB88-vdW are close kin, so their agreement shows little. Gases are ideal, with their translation, rigid rotation, symmetry number and spin. Calculated vibrations are r²SCAN+rVV10's harmonic ones, of the whole molecule and of the surface's light atoms that it engages. A small imaginary one counts as real, and any under 50 cm⁻¹ is raised to that. Estimated vibrations come from a rule of ours, which turns a gas's rigid motions into soft vibrations and is fitted to calculated ones, so their prefactors are only typical ones. On 919 calculated states, most of them outside that fit, it misses the free energy's thermal part by 12% on average (about 13-fold in a rate at 280 °C), and by far more with bulky ligands, so it's shifted to match a like calculated state where there is one. Every site is taken to cover 0.2 nm², to match the calculated one, to ignore its neighbours and to trap each molecule that strikes it while it's empty. Desorption follows from that by detailed balance. “At once” marks a constant over kT/h, about 10¹³ s⁻¹, where this theory fails and no spread is given. A reaction's rate is how fast an unreacted site is converted for good, if that were its only reaction. A product can fall back until its by-product leaves, or until a further step uses it up, which is assumed to take a second. Only the time that a site spends unreacted is counted, so a rate can exceed that step's. A reaction with no barrier, whose product lies below the bound molecule, is taken straight from the gas, with no wait as that molecule, so its rate is an upper limit. The rate includes the wait for a molecule, so it can't exceed the collisions, and methods that all reach that limit may still differ on the barrier. Tunnelling, other conformers and a weakly bound molecule's free gliding are left out, so the spread isn't the whole error. These are single steps on an ideal face, and not rates of growth.", "celsius": [150, 250, 350, 450], "gas_pressure_Pa": 10, "log10_collisions_with_a_site_per_second": [4.2, 4.2, 4.2, 4.1], "the_whole_molecule": {"vibrations": "calculated", "entropy_of_adsorption_J_per_mol_K_at_250_C_and_1_bar": -144, "desorption": {"log10_prefactor_per_second_at_250_C": 15.5, "arrhenius_activation_energy_eV_at_250_C": {"r²SCAN+rVV10": 4.2, "rev-vdW-DF2": 3.06, "optB88-vdW": 3.33}, "log10_rate_constant_per_second": {"r²SCAN+rVV10": [-34.6, -25.0, -18.5, -13.9], "rev-vdW-DF2": [-21.0, -14.0, -9.3, -5.9], "optB88-vdW": [-24.2, -16.6, -11.4, -7.8], "spread": [13.6, 11.0, 9.2, 8.0]}}, "log10_share_of_sites_taken_if_it_did_not_react": {"r²SCAN+rVV10": [0.0, 0.0, 0.0, 0.0], "rev-vdW-DF2": [0.0, 0.0, 0.0, 0.0], "optB88-vdW": [0.0, 0.0, 0.0, 0.0], "spread": [0.0, 0.0, 0.0, 0.0]}}, "reactions": [{"equation": "MoF₆ → MoF₄* + F* + F*", "note": "No barrier was found on the path to its product, so its rate is an upper limit.", "vibrations": "calculated", "log10_chance_that_a_colliding_molecule_reacts_before_it_leaves": {"r²SCAN+rVV10": [0.0, 0.0, 0.0, 0.0], "rev-vdW-DF2": [0.0, 0.0, 0.0, 0.0], "optB88-vdW": [0.0, 0.0, 0.0, 0.0], "spread": [0.0, 0.0, 0.0, 0.0]}, "log10_rate_per_site_per_second_if_it_were_the_only_reaction": {"r²SCAN+rVV10": [4.2, 4.2, 4.2, 4.1], "rev-vdW-DF2": [4.2, 4.2, 4.2, 4.1], "optB88-vdW": [4.2, 4.2, 4.2, 4.1], "spread": [0.0, 0.0, 0.0, 0.0]}}, {"equation": "MoF₆ → MoF₄* + F* + F*, in which further bonds part too", "note": "A constrained structure stands in for its transition state, so its rate is rough.", "vibrations": "calculated and estimated", "over_its_transition_state_from_the_bound_molecule": {"log10_prefactor_per_second_at_250_C": 11.4, "log10_rate_constant_per_second": {"r²SCAN+rVV10": [10.8, 10.9, 11.0, 11.1], "rev-vdW-DF2": [10.8, 10.9, 11.0, 11.1], "optB88-vdW": [10.8, 10.9, 11.0, 11.1], "spread": [0.0, 0.0, 0.0, 0.0]}}, "log10_rate_per_site_per_second_if_it_were_the_only_reaction": {"r²SCAN+rVV10": [4.2, 4.2, 4.2, 4.1], "rev-vdW-DF2": [4.2, 4.2, 4.2, 4.1], "optB88-vdW": [4.2, 4.2, 4.2, 4.1], "spread": [0.0, 0.0, 0.0, 0.0]}}]}, "notes_on_the_results": {"doubts": ["The bound molecule has a bond far longer than in the gas (Mo–F, by 21%), so it's only loosely called whole."]}, "run_times": ["placing of the adsorbate's starts, by geometry alone: 3 s on 4 vCPUs (Intel Xeon).", "relaxations with a learned potential, and not DFT, 2 runs (71 atoms): 1 to 25 s each on one shared H100.", "anneals by molecular dynamics, and relaxations with a learned potential, and not DFT, 3 runs (71 atoms): 34 to 68 s each on one shared H100.", "search for poses with the learned potential PET-MAD-S 1.6.0 and D3 (71 atoms): 864 s on 16 vCPUs (AMD EPYC).", "r²SCAN+rVV10 relaxation, with the learned potential PET-MAD choosing the steps, 10 runs (64 to 71 atoms): 314 to 10,677 s each on 16 vCPUs (AMD EPYC, Intel Xeon).", "r²SCAN+rVV10 single point, with a search for lower electronic states, 5 runs (64 to 71 atoms): 2,627 to 16,382 s each on 16 vCPUs (AMD EPYC, Intel Xeon).", "r²SCAN+rVV10 relaxation of a molecule in the DFT code, with the learned potential PET-MAD choosing the steps (7 atoms): 32 s on 8 vCPUs (AMD EPYC).", "r²SCAN+rVV10 single point of a molecule in the DFT code, with a search for lower electronic states (7 atoms): 32 s on 8 vCPUs (AMD EPYC).", "r²SCAN+rVV10 relaxation, with the learned potential PET-MAD choosing the steps, 3 runs (71 atoms): 1,415 to 2,912 s each on 32 vCPUs (AMD EPYC, Intel Xeon).", "r²SCAN+rVV10 single point, with a search for lower electronic states, 6 runs (71 atoms): 939 to 6,476 s each on 32 vCPUs (AMD EPYC, Intel Xeon).", "search for the step's paths with the learned potential PET-MAD and D3(BJ) (71 atoms): 3,409 s on 16 vCPUs (AMD EPYC).", "r²SCAN+rVV10 search for saddles and their ends in the DFT code, with the learned potential PET-MAD choosing the steps, 3 runs (71 atoms): 3,214 to 54,142 s each on 32 vCPUs (AMD EPYC, Intel Xeon).", "a run of the DFT code that needed more memory, 3 runs (64 to 71 atoms): 946 to 975 s each on 16 vCPUs (AMD EPYC).", "r²SCAN+rVV10 search near a path's top in the DFT code, with the learned potential PET-MAD choosing the steps (71 atoms): 2,599 s on 32 vCPUs (Intel Xeon).", "rev-vdW-DF2 single point, with a search for lower electronic states, 5 runs (64 to 71 atoms): 308 to 869 s each on 32 vCPUs (AMD EPYC, Intel Xeon).", "optB88-vdW single point, with a search for lower electronic states, 4 runs (71 atoms): 367 to 1,247 s each on 32 vCPUs (AMD EPYC).", "RPBE single point, with a search for lower electronic states, 4 runs (71 atoms): 326 to 680 s each on 32 vCPUs (AMD EPYC).", "rev-vdW-DF2 single point of a molecule in the DFT code, with a search for lower electronic states (7 atoms): 16 s on 8 vCPUs (AMD EPYC).", "optB88-vdW single point of a molecule in the DFT code, with a search for lower electronic states (7 atoms): 19 s on 8 vCPUs (AMD EPYC).", "RPBE single point of a molecule in the DFT code, with a search for lower electronic states (7 atoms): 15 s on 8 vCPUs (AMD EPYC).", "optB88-vdW single point, with a search for lower electronic states (64 atoms): 2,737 s on 16 vCPUs (Intel Xeon).", "RPBE single point, with a search for lower electronic states (64 atoms): 784 s on 16 vCPUs (AMD EPYC).", "rev-vdW-DF2 single points on 3 structures in the DFT code, with a search for lower electronic states (71 atoms): 3,003 s on 32 vCPUs (Intel Xeon).", "optB88-vdW single points on 3 structures in the DFT code, with a search for lower electronic states (71 atoms): 1,438 s on 32 vCPUs (AMD EPYC).", "RPBE single points on 3 structures in the DFT code, with a search for lower electronic states (71 atoms): 1,306 s on 32 vCPUs (AMD EPYC).", "r²SCAN+rVV10 force constants by finite differences in the DFT code, 2 runs (71 atoms): 6,690 to 7,680 s each on 32 vCPUs (AMD EPYC, Intel Xeon).", "r²SCAN+rVV10 force constants by finite differences in the DFT code (7 atoms): 161 s on 8 vCPUs (AMD EPYC)."]}